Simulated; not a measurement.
{"formula": "Sr6GaSi2", "space_group": "Immm", "property": "Bader charges", "method": {"name": "r²SCAN, with Bader's analysis of the density", "program": "our DFT code", "known_error": "In our tests on over 100 crystals, our DFT code's and VASP's mean charges of an element differed by 0.01 e in the median, and by about 0.3 e at most, in perchlorates, where our DFT code's match a calculation with all the electrons."}, "notes": ["Sites are numbered by element in the order of the structure's list, and are given only where an element's atoms differ by 0.05 e or more.", "A Bader charge is not an oxidation state: in a salt it's usually smaller, and in an alloy it also counts how the atoms share the space.", "Our own script averages the atoms' charges, and gives any maximum of the density on a bond between two like atoms of a non-metal or metalloid to those atoms.", "Electrons between the atoms, as in an electride, count as an atom's unless the density has a maximum there."], "caution": "The crystal's structure or ground state is in some doubt; see the notes after the results.", "values": {"mean_charges_e": {"Sr": 1.16, "Ga": -2.28, "Si": -2.02}, "charges_of_unlike_sites_e": {"Sr1": 1.09, "Sr2": 1.17, "Sr3": 1.21, "Ga1": -2.02, "Ga2": -2.55, "Si1": -2.15, "Si2": -1.89}, "mean_basin_volumes_Å3": {"Sr": 26.1, "Ga": 62.5, "Si": 44.4}, "electrons_outside_the_atoms_per_formula_unit": 0.62}, "structure": {"cell": {"a": 10.531, "b": 10.794, "c": 11.314}, "sites": [["Sr", "8l", 0, 0.1888, 0.2487], ["Sr", "8m", 0.32, 0, 0.3354], ["Sr", "8n", 0.2718, 0.1753, 0], ["Ga", "2a", 0, 0, 0], ["Ga", "2c", 0.5, 0.5, 0], ["Si", "4g", 0, 0.327, 0], ["Si", "4j", 0.5, 0, 0.1064]], "relaxed_in": "r²SCAN", "starting_structure": "a calculated one from the Alexandria database"}, "ground_state": {"method": "r²SCAN", "program": "our DFT code", "energy_above_hull_meV_per_atom": 79, "magnetic_order": "ferromagnetic"}, "notes_on_the_results": {"notes": ["The density has maxima away from the nuclei, whose 0.62 electrons per formula unit belong to no atom.", "The basins leave out 4% of the cell, where the density is under 0.001 electrons per bohr³ or belongs to no atom.", "The remaining notes are on the crystal's structure and ground state.", "DFT often gives a metal weak moments that the real one lacks, so this one's may not be real."]}, "run_times": {"this_property": ["Our DFT code, r²SCAN single point with Bader charges (18 atoms, 192 k-points, spin-polarised): 1.8 min on 16 vCPUs (Intel Xeon)."]}}